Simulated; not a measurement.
{"formula": "Cu13Si2", "space_group": "P-1", "property": "relaxed structure and formation energy", "method": {"name": "r²SCAN", "program": "dft", "known_error": "On alloys and other crystals with few anions or none in our tests, it missed measured formation enthalpies by 0.05 eV per atom and volumes by 1.5% on average. Its competing phases and elements may have used one too. Put on one zero, their energies agreed within 0.13 meV per atom in nine of ten, but about one magnetic run in fifty ended in another state."}, "notes": ["A learned potential took the relaxation's first steps, and DFT finished it. No distortion of lower symmetry was looked for, except any that an order of spins or orbitals brings, so the crystal may be unstable against one.", "The hull is built from a list of measured and predicted phases of these elements, in the same method. Most of those were relaxed by a learned potential and then loosely by DFT, which in a few left the potential's cell as it was.", "In our tests the cohesive energies of 22 transition metals missed by 0.4 eV per atom on average, and a compound carries its elements' errors in proportion.", "The states at the Fermi level are averaged over about 0.1 eV.", "A label such as Cu1 counts that element's sites, in the structure's order.", "The formation energy is relative to fcc Cu and diamond Si.", "Our list of phases has no other structure of this formula, so none was compared."], "structure": {"cell": {"a": 4.388, "b": 6.223, "c": 6.746, "alpha": 71.04, "beta": 83.99, "gamma": 89.42}, "sites": [["Cu", "1a", 0, 0, 0], ["Cu", "2i", 0.1363, 0.2574, 0.2096], ["Cu", "2i", 0.2011, 0.3995, 0.807], ["Cu", "2i", 0.2632, 0.528, 0.3997], ["Cu", "2i", 0.334, 0.6632, 0.9968], ["Cu", "2i", 0.386, 0.8036, 0.5933], ["Cu", "2i", 0.4668, 0.9306, 0.1982], ["Si", "2i", 0.0751, 0.1415, 0.6084]], "relaxed_in": "r²SCAN", "before_relaxation": {"source": "a calculated one from the Alexandria database", "space_group": "P-1", "cell": {"a": 4.489, "b": 6.277, "c": 6.813, "alpha": 70.68, "beta": 83.56, "gamma": 88.39}, "sites": [["Cu", "1a", 0, 0, 0], ["Cu", "2i", 0.1354, 0.2567, 0.2107], ["Cu", "2i", 0.2005, 0.4004, 0.8072], ["Cu", "2i", 0.2639, 0.5282, 0.4003], ["Cu", "2i", 0.3343, 0.6636, 0.9972], ["Cu", "2i", 0.3854, 0.8054, 0.594], ["Cu", "2i", 0.4666, 0.9295, 0.1984], ["Si", "2i", 0.0763, 0.1427, 0.6091]]}}, "values": {"formation_energy_eV_per_atom": -0.026, "energy_above_hull_meV_per_atom": 28, "cohesive_energy_eV_per_atom": 4.02, "band_gap_eV": 0.0, "states_at_fermi_level_per_eV_per_atom": 0.27, "unenhanced_sommerfeld_coefficient_mJ_per_K2_per_mol_of_atoms": 0.63, "density_g_per_cm3": 8.46, "volume_Å3_per_atom": 11.55, "magnetic_order": "none", "dimensions_of_bonding": 3, "is_polar": false, "nearest_neighbours_Å": {"Cu–Si": 2.46, "Cu–Cu": 2.48}, "neighbours": {"Cu1": "2 Si at 2.48 Å and 10 Cu at 2.52 to 2.57 Å [cuboctahedron]", "Cu2": "10 Cu at 2.49 to 2.57 Å and 2 Si at 2.52 and 2.53 Å [cuboctahedron]", "Cu3": "11 Cu at 2.49 to 2.59 Å and 1 Si at 2.50 Å [cuboctahedron]", "Cu4 and Cu7": "2 Si at 2.46 to 2.56 Å and 10 Cu at 2.50 to 2.62 Å [cuboctahedron]", "Cu5": "12 Cu at 2.48 to 2.57 Å [cuboctahedron]", "Cu6": "9 Cu at 2.49 to 2.62 Å and 3 Si (1 at 2.51, 1 at 2.52 and 1 at 2.57 Å) [cuboctahedron]", "Si": "11 Cu at 2.46 to 2.57 Å and 1 Si at 2.75 Å [cuboctahedron]"}, "lowest_mixture_of_other_formulas": [{"formula": "Cu4Si", "space_group": "P2_13", "share_of_atoms": 0.667, "formation_energy_eV_per_atom": -0.081, "structure_is_from": "our own calculations"}, {"formula": "Cu", "share_of_atoms": 0.333}], "energy_above_that_mixture_meV_per_atom": 28}, "notes_on_the_results": {"notes": ["The relaxed crystal is itself among the listed phases, one from Alexandria.", "No lower state came from starting with parallel spins."]}, "run_times": {"relaxation_and_ground_state": ["The learned potential PET-MAD, first guess at the structure, which DFT may not use (15 atoms): 10 s on 4 vCPUs (AMD EPYC).", "r²SCAN single point (15 atoms, 54 k-points, spin-polarised): 29 s on 4 vCPUs (AMD EPYC).", "r²SCAN single point, 4 runs (15 atoms): from 16 s (200 k-points, light settings) to 32 s (528 k-points) on 16 vCPUs (AMD EPYC), summing to 90 s.", "r²SCAN relaxation, 2 runs (15 atoms): 34 s (240 k-points, 6 steps) and 54 s (528 k-points, 5 steps) on 16 vCPUs (AMD EPYC).", "r²SCAN single point with band energies (15 atoms, 288 k-points, bands at 644 k-points): 55 s on 16 vCPUs (AMD EPYC).", "Together these used 65 vCPU-minutes."]}}